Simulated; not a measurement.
{"conductor": "TiSi2 (C54)", "space_group": "Fddd", "boundary": "(101) twin boundary", "disorientation_deg": 59, "guest": "S in place of Si", "series": ["The resistance that guests add to the (101) twin boundary of TiSi2 (C54)", "The resistance that S adds to conductors' grain boundaries"], "method": "Landauer transmission at zero bias between two semi-infinite perfect crystals, from plane-wave PAW DFT in our DFT code, in r²SCAN, PBEsol and LAK (the meta-GGA of Lebeda, Aschebrock and Kümmel), all on one structure. The junction's potential comes from a slab of 138 atoms, with about 15 Å or more of each crystal, k-points that span 38 Å or more, a Gaussian smearing of 0.1 eV and no search for lower electronic states. Each crystal's potential comes from a bulk run of its own. The plane waves fade out smoothly around 360 eV in r²SCAN, 330 eV in PBEsol and 570 eV in LAK. The conductance per area, G, is averaged over the electrons' energies at 300 K, with the atoms at rest, and is summed over 897 inequivalent k-points in r²SCAN, which the program refined. With G₁ and G₂ the perfect crystals' ballistic conductances, the specific resistance is 1/G − (1/G₁ + 1/G₂)/2, a formula that takes the arriving electrons' directions to be randomised. 1 fΩ m² is 10⁻¹⁵ Ω m². Those sizes and methods are of the cell with 2.49 guests per nm². The clean boundary has the same cutoffs, in its own repeat.", "structure_found_by": "The clean boundary is flat, ordered and at 0 K. 928 trials on interatomic potentials, ranked by the learned potential PET-MAD, proposed its forms, at the crystal's own composition. r²SCAN relaxed the best in a periodic bicrystal, whose boundaries are about 14 Å apart, and this is the lowest that ended soundly, or the simplest that ties with it. It was then set between two perfect crystals at r²SCAN's lattice, which were held at the offset of that bicrystal's grains, and r²SCAN relaxed the 19 Å between them again, in a slab with about 7 Å or more of each. At 1.24 guests per nm², a learned potential proposed the guest's sites, r²SCAN relaxed 4 of them, and the lowest sound one was taken. Each denser cell starts from that site in a smaller repeat, with no new search, so it needn't be the lowest form at its coverage, and whether it would form wasn't calculated. Every cell was relaxed as a bicrystal with guests at one of its two boundaries, whose grains could part and slide, and then between perfect crystals as the clean one was. The guests are an ordered array, and not a random one. The dilute guest had no moment over 0.1 μB, so no cell has spin.", "tests": "On 15 ordered grain boundaries in 11 conductors, 25 Å of each crystal in the slab changed the resistance by at most 0.5%. Relaxing a region about 10 Å thicker around each of those boundaries changed its resistance by at most 2%. As a second code, SIESTA with TBtrans repeated 200 of our smaller ordered boundaries in PBEsol, on the same structures and by the same formula. Of those, 95 had a guest, and 183 were drawn at random. It gave no result on 2 more. Our DFT code's whole resistance differed from SIESTA's by a median 1.3%, and by at most 20%. In seven null tests, in which the guest was the host's own atom in a shaken supercell, the resistance came within 1.5% of the clean boundary's, and our margin for a real change is twice that. Without the refined run, what the guests add in the main method moved by a median 0.2% of the clean boundary's resistance, and by at most 3%, in 51 cells of 19 cases. A null test at copper's coherent twin was then 3.6% off, so without that run the margin is 7% at a boundary that reflects under a tenth.", "lab_check": "We found no usable measurement of what a known amount of an impurity adds to a boundary's resistance. On elemental metals' clean boundaries this method missed its lab check, as in earlier studies, since real polycrystals resisted up to several times as much.", "the_dilute_site": {"about": "In r²SCAN, PBEsol and RPBE, on r²SCAN's structures, scaled to each method's lattice, at a fixed length and at 0 K. A negative energy favours the boundary over the guest's lowest such site in the bulk. In 20 tests, twice the area moved such an energy by about 0.04 eV on average (3 to 6% of the mean size), and by 0.2 eV at most. The lab check above isn't of these energies.", "sort": "in place of Si", "distance_from_the_boundary's_plane_A": 0.0, "segregation_energy_eV": {"r²SCAN": 0.17, "PBEsol": 0.15, "RPBE": 0.12}}, "by_coverage": [{"guests_per_nm2": 1.24, "guests'_spacing_along_their_rows_and_between_those_A": [9.6, 8.4], "doubts": ["Some of these results are doubtful; see the notes after them."], "results": {"r²SCAN": {"specific_resistance_fOhm_m2": 1.21, "conductance_per_fOhm_m2": 0.3618, "perfect_crystal's_ballistic_conductance_per_fOhm_m2": 0.644, "percent_of_channels_reflected": 43.8, "program's_estimate_of_the_k_sum's_error_in_the_conductance_percent": 0.6}, "PBEsol": {"specific_resistance_fOhm_m2": 1.2, "conductance_per_fOhm_m2": 0.3625, "perfect_crystal's_ballistic_conductance_per_fOhm_m2": 0.643, "percent_of_channels_reflected": 43.6, "program's_estimate_of_the_k_sum's_error_in_the_conductance_percent": 0.6}, "LAK": {"specific_resistance_fOhm_m2": 1.2, "conductance_per_fOhm_m2": 0.3641, "perfect_crystal's_ballistic_conductance_per_fOhm_m2": 0.647, "percent_of_channels_reflected": 43.7, "program's_estimate_of_the_k_sum's_error_in_the_conductance_percent": 0.6}}, "clean_boundary's_specific_resistance_fOhm_m2": {"r²SCAN": 0.982, "PBEsol": 0.97, "LAK": 0.965}, "added_resistance_fOhm_m2": {"r²SCAN": 0.228, "PBEsol": 0.233, "LAK": 0.236}, "added_as_percent_of_the_clean": {"r²SCAN": 23, "PBEsol": 24, "LAK": 24}, "agreement": "All 3 methods with a value have it raise the resistance, by 23% to 24%.", "in_r²SCAN": {"guest's_neighbours_within_1.25_times_its_shortest_bonds_A": {"Ti": [2.43, 2.5, 2.64, 2.65, 2.65], "Si": [2.68, 2.68, 2.85, 2.87, 2.87]}, "widening_over_the_clean_boundary_A": 0.04, "grains'_slide_from_the_start_A": 0.0, "largest_change_in_a_distance_under_3.5_A_from_the_start_A": 0.01, "guest's_Bader_charge_e": -1.17}, "notes_on_the_results": {"doubts": ["In r²SCAN and PBEsol and LAK this cell or the clean one lacks the second, refined self-consistent run, so their difference is less sure."]}}, {"guests_per_nm2": 2.49, "guests'_spacing_along_their_rows_and_between_those_A": [4.9, 8.2], "doubts": ["Some of these results are doubtful; see the notes after them."], "results": {"r²SCAN": {"specific_resistance_fOhm_m2": 1.39, "conductance_per_fOhm_m2": 0.3399, "perfect_crystal's_ballistic_conductance_per_fOhm_m2": 0.643, "percent_of_channels_reflected": 47.2, "program's_estimate_of_the_k_sum's_error_in_the_conductance_percent": 0.6}, "PBEsol": {"specific_resistance_fOhm_m2": 1.38, "conductance_per_fOhm_m2": 0.341, "perfect_crystal's_ballistic_conductance_per_fOhm_m2": 0.643, "percent_of_channels_reflected": 46.9, "program's_estimate_of_the_k_sum's_error_in_the_conductance_percent": 0.6}, "LAK": {"specific_resistance_fOhm_m2": 1.38, "conductance_per_fOhm_m2": 0.3418, "perfect_crystal's_ballistic_conductance_per_fOhm_m2": 0.647, "percent_of_channels_reflected": 47.1, "program's_estimate_of_the_k_sum's_error_in_the_conductance_percent": 0.6}}, "clean_boundary's_specific_resistance_fOhm_m2": {"r²SCAN": 0.982, "PBEsol": 0.97, "LAK": 0.965}, "added_resistance_fOhm_m2": {"r²SCAN": 0.406, "PBEsol": 0.407, "LAK": 0.414}, "added_as_percent_of_the_clean": {"r²SCAN": 41, "PBEsol": 42, "LAK": 43}, "agreement": "All 3 methods with a value have it raise the resistance, by 41% to 43%.", "in_r²SCAN": {"guest's_neighbours_within_1.25_times_its_shortest_bonds_A": {"Ti": [2.5, 2.57, 2.63, 2.64, 2.64], "Si": [2.71, 2.71, 2.87, 2.87, 2.88, 3.16]}, "widening_over_the_clean_boundary_A": 0.09, "grains'_slide_from_the_start_A": 0.0, "largest_change_in_a_distance_under_3.5_A_from_the_start_A": 0.1, "guest's_Bader_charge_e": -1.16}, "notes_on_the_results": {"doubts": ["In r²SCAN and PBEsol and LAK this cell or the clean one lacks the second, refined self-consistent run, so their difference is less sure."]}}], "the_boundary": {"about": "In r²SCAN, for the clean boundary in the periodic bicrystal. A bond joins unlike atoms within 3.47 Å. An atom is disturbed if its neighbours lie, as a root mean square, over a tenth of the shortest bond from their places in either grain.", "lattice_constants_A": [4.779, 8.228, 8.521], "energy_J_m2": 0.306, "excess_volume_A3_per_A2": -0.12, "repeat's_area_A2": 40.2, "the_boundary's_plane_is": "a mirror", "disturbed_atoms_per_nm2": 14.9, "net_bonds_missing_per_nm2": 0.0, "shortest_distances_A": {"bicrystal": {"Si–Si": 2.5, "Si–Ti": 2.52, "Ti–Ti": 3.14}, "bulk": {"Si–Si": 2.52, "Si–Ti": 2.55, "Ti–Ti": 3.19}}}, "structure_at_2.49_guests_per_nm2": {"guest's_place_among_the_atoms_between_counted_from_0": 29, "repeat_in_the_plane_A": [[8.228, 0.0, 0.0], [0.0, 4.885, 0.0]], "lower_crystal": {"fills_the_heights_below_A": 5.149, "vectors_A": [[0.0, 4.885, 0.0], [-8.228, 0.0, 0.0], [4.114, -1.1688, 2.0841]], "atoms_A": [["Ti", 13.371, 5.627, 12.444], ["Ti", 11.314, 4.353, 10.359], ["Si", 7.92, 3.08, 8.275], ["Si", 10.594, 3.08, 8.275], ["Si", 8.537, 4.353, 10.359], ["Si", 14.091, 4.353, 10.359]]}, "atoms_between_A": [["Ti", 1.027, 4.241, 6.188], ["Ti", 3.091, 1.802, 6.187], ["Si", 0.317, 1.797, 6.175], ["Si", 5.862, 1.811, 6.193], ["Si", 3.804, 4.244, 6.185], ["Si", 6.48, 4.255, 6.191], ["Si", 7.914, 3.072, 8.245], ["Si", 1.755, 0.634, 8.262], ["Si", 2.368, 3.075, 8.267], ["Si", 4.42, 0.64, 8.265], ["Ti", 7.197, 0.638, 8.282], ["Ti", 5.148, 3.084, 8.288], ["Si", 0.337, 4.324, 10.283], ["Ti", 3.093, 4.36, 10.348], ["Si", 3.814, 1.911, 10.346], ["Ti", 1.024, 1.895, 10.353], ["Si", 6.469, 1.95, 10.36], ["Si", 5.867, 4.385, 10.365], ["Si", 7.904, 0.662, 12.292], ["Si", 1.813, 3.249, 12.358], ["Si", 2.367, 0.777, 12.396], ["Si", 4.406, 3.188, 12.457], ["Ti", 5.167, 0.741, 12.474], ["Ti", 7.205, 3.138, 12.522], ["Si", 5.678, 2.174, 14.515], ["Si", 3.719, 4.489, 14.515], ["Si", 6.451, 4.595, 14.515], ["Ti", 2.965, 2.044, 14.515], ["Ti", 1.005, 4.473, 14.515], ["S", 0.329, 2.069, 14.515], ["Ti", 7.205, 3.138, 16.508], ["Ti", 5.166, 0.741, 16.555], ["Si", 4.406, 3.188, 16.573], ["Si", 2.367, 0.777, 16.633], ["Si", 1.812, 3.249, 16.672], ["Si", 7.904, 0.662, 16.738], ["Si", 5.867, 4.385, 18.664], ["Si", 6.468, 1.95, 18.67], ["Ti", 1.024, 1.895, 18.677], ["Si", 3.814, 1.911, 18.684], ["Ti", 3.093, 4.36, 18.682], ["Si", 0.336, 4.324, 18.746], ["Ti", 5.148, 3.085, 20.741], ["Ti", 7.196, 0.638, 20.747], ["Si", 4.42, 0.64, 20.764], ["Si", 2.368, 3.075, 20.762], ["Si", 1.755, 0.634, 20.768], ["Si", 7.914, 3.072, 20.785], ["Ti", 3.091, 1.802, 22.842], ["Ti", 1.027, 4.241, 22.841], ["Si", 3.804, 4.244, 22.845], ["Si", 6.48, 4.256, 22.838], ["Si", 0.317, 1.797, 22.854], ["Si", 5.861, 1.811, 22.836]], "upper_crystal": {"fills_the_heights_above_A": 23.88, "vectors_A": [[0.0, -4.885, 0.0], [8.228, 0.0, 0.0], [-4.114, 1.1688, 2.0841]], "atoms_A": [["Ti", 3.086, 1.806, 22.838], ["Ti", 5.143, 3.08, 20.754], ["Si", 8.537, 4.354, 18.67], ["Si", 5.863, 4.354, 18.67], ["Si", 7.92, 3.08, 20.754], ["Si", 2.366, 3.08, 20.754]]}}, "notes_on_the_results": {"doubts": ["In r²SCAN the guest hardly binds to this boundary, if at all, so it wouldn't gather there. Its site lies 0.0 Å from the plane."]}, "run_times": ["r²SCAN relaxation between two leads, in our DFT code (90 atoms): 9 s on one H200.", "r²SCAN relaxation of a bicrystal and its third vector, in our DFT code, 4 runs (84 to 168 atoms): 26 to 361 s each on 32 vCPUs (AMD EPYC, Intel Xeon).", "r²SCAN relaxation between two leads, in our DFT code, 2 runs (90 to 180 atoms): 60 to 394 s each on 32 vCPUs (AMD EPYC, Intel Xeon).", "r²SCAN transmission in our DFT code, 3 runs (138 to 276 atoms): 451 to 6,764 s each on 32 vCPUs (AMD EPYC, AMD EPYC 9755).", "PBEsol transmission in our DFT code, 3 runs (138 to 276 atoms): 385 to 5,373 s each on 32 vCPUs (AMD EPYC, Intel Xeon).", "transmission in our DFT code, with no result as it passed its time limit: 36,004 s on 32 vCPUs (Intel Xeon).", "LAK transmission in our DFT code, 2 runs (138 to 276 atoms): 87 to 421 s each on one H100.", "LAK transmission in our DFT code (138 atoms): 5,040 s on 32 vCPUs (Intel Xeon)."]}